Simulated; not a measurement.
{"formula": "Cs2PbMgBr6", "space_group": "Fm-3m", "property": "band gap", "method": {"name": "HSE06, without phonons or spin–orbit coupling, but for the values that name the coupling", "program": "dft", "known_error": "In our tests on ten halides of Tl or Pb, HSE06 without spin–orbit coupling missed the measured gap by 0.3 eV on average, either way."}, "notes": ["The change that spin–orbit coupling makes to the gap is from HSE06 made self-consistent with it.", "In our tests on five halides of Tl or Pb, HSE06's gap with the coupling was 0.4 to 1.0 eV narrower than the measured one."], "values": {"band_gap_eV": 3.83, "gap_type": "indirect", "valence_top_at": "W", "conduction_bottom_at": "L", "least_direct_gap_eV": 4.22, "least_direct_gap_at": "L", "band_gap_with_spin_orbit_eV": 3.46, "least_direct_gap_with_spin_orbit_eV": 3.82}, "structure": {"cell": {"a": 11.209}, "sites": [["Cs", "8c", 0.25, 0.25, 0.25], ["Pb", "4a", 0, 0, 0], ["Mg", "4b", 0.5, 0.5, 0.5], ["Br", "24e", 0.2634, 0, 0]], "relaxed_in": "r²SCAN+rVV10", "starting_structure": "a calculated one from the Alexandria database"}, "ground_state": {"method": "r²SCAN+rVV10", "program": "dft", "energy_above_hull_meV_per_atom": 27, "band_gap_eV": 3.5, "band_gap_with_spin_orbit_eV": 3.11, "magnetic_order": "none"}, "run_times": {"this_property": ["HSE06 single point with band energies (10 atoms, 16 k-points, bands at 2 k-points): 8 s on 16 vCPUs (Intel Xeon).", "HSE06+SOC single point with band energies (10 atoms, 16 k-points, bands at 2 k-points): 69 s on 16 vCPUs (Intel Xeon).", "Together these used 21 vCPU-minutes."]}}